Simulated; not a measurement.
{"material": "amorphous SiO₂/largely crystalline HfO₂ with an oxide layer of 75% Be and 25% Ca", "family": "dipole layers between amorphous silica and largely crystalline hafnia", "design": {"dopant": "Be", "codopant": "Ca", "share": 25}, "added_cations_1e14_per_cm2": {"Be": 5.44, "Ca": 1.81}, "method": "Learned potentials made this structure. NEP89 quenched the two films, and PET-MAD relaxed them, and then, with every mass set to 25 u, melted the middle of the stack at 5000 K, held it at 3200 K for 4.5 ps, cooled it to 1400 K in 9 ps and then to 100 K, and relaxed it. r²SCAN at 500 eV (PAW, Γ point, dipole correction) then relaxed it for up to 12 steps, towards 0.12 eV/Å. Atoms tagged 0 stayed where the potentials put them, and those tagged 2 moved as one body. The undoped stacks' and crystalline oxides' values were calculated beforehand in the DFT code, with the same PAW files. A threshold shift is the vacuum step of a blank, which is the same stack with a layer of HfO₂, less this stack's.", "check_against_measurements": "This method missed its check: for six elements, differences between mean shifts were 0.32 V off, where 0.25 was allowed and predicting no change gives 0.44. That supports a large change's direction, and not its size. The other quantities are unchecked. No measured shift was compared for Be. No measured shift was compared for Ca.", "limits": "There is no silicon channel, gate metal or fixed charge, and the layer was put at the interface by hand. The potentials have no explicit long-range electrostatics. PET-MAD's energies favour large dipoles more than r²SCAN's do, so it probably exaggerates differences between layers. The slab's free faces can set its gap. The melt's height is fixed by an assumed volume for each oxide, which the added thickness mostly repeats.", "note": "This is one small glass. Its step scatters from glass to glass by 0.6 to 1.2 V, depending on the layer, so only the mean of many is a prediction. A state's shares are as the DFT code divides it among the atoms, and another division would give other shares.", "zero_of_the_shifts": "The blank only adds HfO₂ to HfO₂, which should shift nothing, yet its vacuum step lies 0.26 ± 0.05 V from that of the stack with no layer, for an unknown cause. So the zero of these shifts is unsure by about that much, and those from the blank were mostly more negative than the measured ones. This layer's mean shift is negative from the blank and positive from the stack with no layer, so the calculation doesn't show which way it moves a threshold.", "threshold_shift_of_all_cells_V": {"mean": -0.222, "standard_error": 0.069, "cells": 128, "mean_from_the_stack_with_no_layer": 0.042}, "r2SCAN": {"vacuum_step_hafnia_less_silica_eV": -3.05, "slab_gap_eV": 2.699, "highest_filled_state_shares": {"O": 0.94, "Si": 0.03, "Hf": 0.0, "Be": 0.04, "Ca": 0.0}, "lowest_empty_state_shares": {"O": 0.39, "Si": 0.0, "Hf": 0.61, "Be": 0.0, "Ca": 0.0}, "threshold_shift_V": 1.41, "largest_force_left_eV_per_angstrom": 0.25, "dopants": {"Be": {"effective_coordination_number": 2.97, "oxygen_bond_angstrom": 1.552, "share_of_its_oxygens_on_Si": 0.67, "share_of_its_oxygens_on_Hf": 0.4}, "Ca": {"effective_coordination_number": 5.3, "oxygen_bond_angstrom": 2.353, "share_of_its_oxygens_on_Si": 0.45, "share_of_its_oxygens_on_Hf": 0.82}}, "Si_O_Si_bridges": 40, "oxygens_on_one_Si": 16, "O_O_bonds": 0}, "HSE06_on_that_structure": {"vacuum_step_hafnia_less_silica_eV": -3.222, "slab_gap_eV": 3.764}, "structure_from_the_learned_potentials": {"cell_angstrom": [10.5, 10.5, 28.0], "elements": "O O Si O Si O Si O O O O Si O Si O O Si O O O O O O Si O O O O Si O O O Si Si Si O O Si O O Si O Si O O Si Si O O Si O Si Si O Si Si O O O O O O O O O O O Si O O Si Si O O Hf Hf O O O Hf Hf O O O O Hf Hf O Hf O Hf Hf O O O O O O O Hf Hf O O O O O O O O O Hf Hf O O O Hf Hf O O Hf O Hf O O O O Hf O Hf Hf O Hf Hf O O O O O Hf O Hf O O O O O Be Be O Be Be O Ca Ca Be O O Be O O", "tags": "0000110011101101010100000011000010000101101100111010111101000110010010101112212211121221222121112122111121111221121212222122211122211222121212211111111111111111", "positions_angstrom": [[2.664, 7.051, 7.563], [5.564, 3.476, 8.034], [6.219, 0.589, 7.064], [2.446, 10.055, 8.974], [3.321, 2.936, 11.824], [5.809, 1.487, 10.531], [6.163, 3.412, 6.534], [1.375, 8.033, 5.53], [5.395, 0.076, 12.784], [6.811, 6.874, 10.154], [1.042, 5.844, 11.364], [8.824, 4.387, 7.352], [6.821, 8.783, 14.178], [4.224, 7.994, 15.66], [7.292, 1.156, 8.176], [9.433, 6.717, 9.868], [5.41, 6.345, 6.04], [4.249, 7.352, 9.766], [6.736, 7.254, 5.731], [0.412, 0.116, 10.158], [0.376, 8.959, 7.782], [8.032, 5.595, 8.032], [9.531, 3.603, 8.592], [0.558, 3.048, 8.614], [3.46, 4.846, 8.613], [6.916, 9.828, 6.33], [4.182, 8.79, 14.271], [2.372, 1.591, 11.662], [0.179, 8.973, 6.183], [4.008, 6.889, 5.346], [3.392, 2.081, 8.634], [5.607, 4.732, 5.716], [1.259, 5.159, 12.833], [7.649, 8.38, 6.522], [3.836, 6.4, 8.49], [9.908, 4.815, 6.211], [5.872, 1.86, 6.067], [0.861, 1.366, 11.081], [5.21, 6.528, 7.639], [1.047, 8.134, 10.186], [7.539, 1.826, 14.657], [7.77, 8.082, 8.132], [5.65, 8.012, 10.378], [9.884, 7.629, 12.291], [9.162, 8.438, 5.884], [3.307, 0.58, 8.012], [8.03, 6.811, 9.094], [6.125, 2.556, 14.747], [10.346, 4.363, 13.164], [0.934, 4.253, 6.106], [2.539, 4.122, 12.649], [4.21, 3.451, 8.898], [6.89, 0.543, 9.808], [5.387, 8.028, 12.005], [1.0, 9.42, 9.229], [5.424, 9.09, 13.227], [0.987, 2.714, 5.484], [4.041, 3.554, 10.514], [1.383, 4.032, 7.635], [1.86, 5.415, 5.472], [4.829, 0.07, 7.76], [0.779, 2.753, 10.189], [8.25, 0.546, 10.656], [2.594, 0.757, 6.557], [7.766, 3.491, 6.552], [8.668, 2.906, 14.981], [0.278, 0.039, 5.677], [2.464, 6.873, 5.943], [6.194, 9.47, 9.877], [0.528, 1.597, 7.866], [0.076, 7.092, 10.969], [1.073, 1.298, 6.336], [10.179, 1.797, 17.022], [4.838, 6.297, 18.577], [9.017, 5.174, 18.371], [2.484, 8.708, 22.233], [1.014, 8.711, 20.84], [7.473, 0.506, 15.671], [8.985, 8.719, 20.632], [2.486, 1.706, 22.232], [7.256, 7.156, 15.507], [10.182, 0.092, 19.02], [2.843, 7.942, 16.484], [1.338, 10.459, 22.654], [1.055, 0.251, 14.807], [2.485, 5.204, 22.23], [10.402, 3.457, 21.117], [10.203, 3.532, 18.97], [7.739, 5.209, 22.217], [3.783, 6.956, 22.603], [5.148, 6.958, 21.127], [3.634, 1.717, 18.459], [3.782, 10.457, 22.608], [5.082, 1.452, 16.982], [5.196, 6.714, 15.449], [10.0, 4.812, 16.609], [8.985, 1.708, 20.635], [7.654, 3.515, 18.332], [1.017, 5.206, 20.834], [5.146, 10.458, 21.13], [2.985, 5.434, 18.731], [4.918, 3.405, 19.023], [7.487, 5.925, 17.269], [9.403, 9.549, 13.994], [3.731, 8.712, 20.647], [9.786, 6.976, 18.877], [0.027, 8.965, 16.983], [4.908, 10.384, 18.986], [2.329, 1.946, 16.829], [6.26, 8.709, 20.834], [5.149, 3.457, 21.127], [1.087, 3.427, 17.332], [2.335, 3.393, 18.915], [6.263, 1.706, 20.84], [2.068, 5.12, 16.997], [10.404, 6.958, 21.116], [3.461, 8.723, 18.432], [9.036, 6.961, 22.585], [6.592, 10.456, 22.652], [7.738, 8.709, 22.219], [8.988, 5.21, 20.632], [5.923, 4.689, 17.837], [1.338, 3.458, 22.654], [9.034, 10.461, 22.595], [3.734, 1.705, 20.646], [2.444, 10.363, 18.194], [0.96, 0.244, 16.691], [2.262, 7.203, 19.001], [7.74, 1.707, 22.223], [10.4, 10.461, 21.12], [3.783, 3.454, 22.603], [9.154, 8.895, 18.382], [8.9, 1.801, 18.575], [6.263, 5.209, 20.833], [6.593, 3.462, 22.648], [1.341, 6.955, 22.648], [7.631, 8.596, 17.05], [9.033, 3.46, 22.588], [9.177, 4.787, 14.645], [3.734, 5.204, 20.647], [6.306, 10.314, 17.247], [1.016, 1.709, 20.838], [6.594, 6.96, 22.647], [7.707, 0.195, 18.57], [4.922, 4.037, 16.337], [7.882, 0.957, 13.324], [5.354, 1.368, 11.997], [9.564, 8.046, 13.668], [4.598, 2.572, 12.727], [5.255, 2.575, 15.968], [8.768, 0.872, 12.002], [1.526, 6.095, 14.098], [5.137, 4.547, 14.008], [0.909, 6.918, 16.029], [0.02, 0.128, 13.711], [9.22, 7.002, 14.88], [7.278, 5.398, 14.415], [7.952, 10.022, 14.21], [10.334, 1.088, 12.371], [4.968, 8.856, 16.892]]}, "structure_after_r2SCAN": {"cell_angstrom": [10.5, 10.5, 28.0], "elements": "O O Si O Si O Si O O O O Si O Si O O Si O O O O O O Si O O O O Si O O O Si Si Si O O Si O O Si O Si O O Si Si O O Si O Si Si O Si Si O O O O O O O O O O O Si O O Si Si O O Hf Hf O O O Hf Hf O O O O Hf Hf O Hf O Hf Hf O O O O O O O Hf Hf O O O O O O O O O Hf Hf O O O Hf Hf O O Hf O Hf O O O O Hf O Hf Hf O Hf Hf O O O O O Hf O Hf O O O O O Be Be O Be Be O Ca Ca Be O O Be O O", "tags": "0000110011101101010100000011000010000101101100111010111101000110010010101112212211121221222121112122111121111221121212222122211122211222121212211111111111111111", "positions_angstrom": [[2.664, 7.051, 7.563], [5.564, 3.476, 8.034], [6.219, 0.589, 7.064], [2.446, 10.055, 8.974], [3.342, 2.827, 11.758], [5.896, 1.505, 10.54], [6.163, 3.412, 6.534], [1.375, 8.033, 5.53], [5.52, 0.124, 12.794], [6.839, 6.866, 10.141], [1.139, 5.779, 11.176], [8.824, 4.387, 7.352], [6.928, 8.828, 14.104], [4.375, 7.899, 15.453], [7.292, 1.156, 8.176], [9.469, 6.729, 9.817], [5.41, 6.345, 6.04], [4.268, 7.353, 9.764], [6.736, 7.254, 5.731], [0.398, 0.084, 10.112], [0.376, 8.959, 7.782], [8.032, 5.595, 8.032], [9.531, 3.603, 8.592], [0.558, 3.048, 8.614], [3.46, 4.846, 8.613], [6.916, 9.828, 6.33], [4.261, 8.774, 14.127], [2.494, 1.437, 11.503], [0.179, 8.973, 6.183], [4.008, 6.889, 5.346], [3.392, 2.081, 8.634], [5.607, 4.732, 5.716], [1.043, 4.841, 12.488], [7.649, 8.38, 6.522], [3.836, 6.4, 8.49], [9.908, 4.815, 6.211], [5.872, 1.86, 6.067], [0.947, 1.313, 10.995], [5.21, 6.528, 7.639], [1.127, 8.115, 10.149], [7.815, 1.863, 14.53], [7.77, 8.082, 8.132], [5.685, 8.019, 10.321], [10.035, 7.513, 12.253], [9.162, 8.438, 5.884], [3.307, 0.58, 8.012], [8.051, 6.811, 9.072], [6.399, 2.589, 14.559], [10.049, 4.161, 12.532], [0.934, 4.253, 6.106], [2.36, 3.89, 12.51], [4.21, 3.451, 8.898], [6.933, 0.535, 9.779], [5.486, 8.048, 11.952], [1.018, 9.4, 9.199], [5.534, 9.12, 13.146], [0.987, 2.714, 5.484], [4.094, 3.545, 10.52], [1.383, 4.032, 7.635], [1.86, 5.415, 5.472], [4.829, 0.07, 7.76], [0.84, 2.738, 10.177], [8.311, 0.471, 10.59], [2.594, 0.757, 6.557], [7.766, 3.491, 6.552], [8.961, 2.931, 14.807], [0.278, 0.039, 5.677], [2.464, 6.873, 5.943], [6.202, 9.482, 9.832], [0.528, 1.597, 7.866], [0.154, 7.051, 10.868], [1.073, 1.298, 6.336], [10.366, 1.679, 16.743], [5.027, 6.188, 18.308], [9.178, 5.07, 18.088], [2.67, 8.596, 21.94], [1.2, 8.599, 20.546], [7.735, 0.579, 15.59], [9.17, 8.607, 20.339], [2.672, 1.594, 21.939], [7.398, 7.096, 15.315], [10.369, -0.007, 18.734], [2.998, 7.772, 16.271], [1.524, 10.347, 22.36], [1.263, 0.112, 14.569], [2.671, 5.092, 21.937], [10.588, 3.345, 20.824], [10.37, 3.409, 18.69], [7.925, 5.097, 21.924], [3.969, 6.844, 22.31], [5.334, 6.846, 20.834], [3.804, 1.619, 18.15], [3.968, 10.345, 22.315], [5.237, 1.358, 16.68], [5.331, 6.627, 15.166], [10.176, 4.758, 16.4], [9.171, 1.596, 20.342], [7.82, 3.403, 18.034], [1.203, 5.094, 20.541], [5.332, 10.346, 20.836], [3.177, 5.322, 18.427], [5.094, 3.294, 18.744], [7.625, 5.863, 17.058], [9.517, 9.545, 13.833], [3.916, 8.6, 20.354], [9.97, 6.87, 18.598], [0.213, 8.858, 16.726], [5.091, 10.294, 18.71], [2.504, 1.849, 16.547], [6.446, 8.597, 20.54], [5.335, 3.345, 20.833], [1.25, 3.332, 17.039], [2.5, 3.295, 18.625], [6.448, 1.594, 20.547], [2.26, 5.012, 16.699], [10.59, 6.846, 20.822], [3.63, 8.606, 18.182], [9.221, 6.849, 22.292], [6.778, 10.344, 22.358], [7.923, 8.597, 21.925], [9.174, 5.098, 20.339], [6.101, 4.566, 17.554], [1.524, 3.346, 22.36], [9.22, 10.349, 22.302], [3.92, 1.593, 20.353], [2.634, 10.256, 17.933], [1.153, 0.138, 16.441], [2.431, 7.069, 18.755], [7.926, 1.595, 21.93], [10.586, 10.349, 20.827], [3.968, 3.342, 22.309], [9.341, 8.795, 18.117], [9.063, 1.692, 18.267], [6.448, 5.097, 20.539], [6.779, 3.35, 22.355], [1.527, 6.843, 22.355], [7.788, 8.53, 16.845], [9.219, 3.348, 22.295], [9.42, 4.804, 14.286], [3.92, 5.092, 20.353], [6.487, 10.228, 17.017], [1.202, 1.597, 20.545], [6.78, 6.848, 22.353], [7.865, 0.096, 18.371], [5.04, 3.953, 16.083], [8.031, 0.96, 13.204], [5.441, 1.39, 11.989], [9.666, 8.044, 13.572], [4.593, 2.547, 12.726], [5.396, 2.497, 15.672], [8.887, 0.859, 11.889], [0.965, 5.537, 13.977], [5.427, 4.523, 13.764], [0.998, 6.786, 15.888], [0.164, 0.075, 13.538], [9.341, 7.034, 14.777], [7.486, 5.39, 14.19], [8.082, 10.038, 14.054], [10.445, 1.083, 12.296], [5.136, 8.742, 16.672]]}, "run_times": ["melt and quench of 2 cells with the learned potential PET-MAD, 64 runs (160 atoms): 3,147 to 11,234 s each on 4 vCPUs (AMD EPYC, Intel Xeon).", "r²SCAN relaxation, 128 runs (160 atoms): 100 to 1,109 s each on 16 vCPUs (AMD EPYC, Intel Xeon).", "HSE06 single point, 4 runs (160 atoms): 388 to 697 s each on 16 vCPUs (AMD EPYC, Intel Xeon)."]}